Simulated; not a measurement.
{"step": "Mo(NH3)Br* → MoBr* + NH3*", "face": "β-Mo₂N(001)", "about": "Part of a network of reactions for the thermal atomic layer deposition of Mo2N on itself. The slab was cut from the crystal at rev-vdW-DF2's lattice (a = 4.244, c = 7.987 Å), and is 10.3 Å thick, with its lowest 67% of atoms held and Mo and N outermost. In rev-vdW-DF2 it had the lowest surface energy of 12 endings with the film's own formula, of 8 low-index faces that aren't polar, each in its smallest cell. In rev-vdW-DF2's tests of this slab with Cl, CO and an adatom, a finer k-mesh than the energies' moved an energy of adsorption by up to 0.03 eV (1.3%), a wider cell (where the site was the same) by 0.01 eV (0.4%), and more held layers by 0.01 eV (0.6%), where the percentages are of those energies' mean size. In rev-vdW-DF2 3.5% of the bulk crystal's phonon modes are imaginary, down to 125i cm⁻¹, so it may distort, though this slab didn't. By that functional's static energies this ending would take up more N wherever the film is stable, so a lone fragment here binds to a face that would probably be partly covered. Vibrations are taken on a rigid slab, so by the reduced mass the stretch of a bond to one of its N, other than H's, can be a quarter or more too low. The film is taken to be this form of the crystal, though it may grow in another, or be amorphous.", "method": "Plane-wave PAW DFT in our DFT code. rev-vdW-DF2 made the structures and vibrations, from starts that learned potentials proposed, and r²SCAN+rVV10, optB88-vdW and RPBE are single points on those structures. optB88-vdW is close kin to rev-vdW-DF2, so their agreement shows little, and RPBE has no dispersion, so it binds large fragments too weakly. A star marks what is adsorbed. Each fragment is alone in its cell on a clean face, where a film that grows is crowded and rough. Energies are electronic, with no zero-point energy unless they say so. The slab is Mo72N36, with its lowest 72 atoms held, in a cell of 1.08 nm² by 27.5 Å, with a dipole correction. Its k-mesh is 2×2 shifted for structures and 3×3 shifted for energies, which are extrapolated from a Gaussian smearing of 0.2 eV. Each energy had a search for lower electronic states. rev-vdW-DF2's also tested for a magnet, and the other methods have spin only where it found one. Wavenumbers are with the slab held still, so by the reduced mass the stretch of a bond to one of its atoms is too low, by up to about half where that atom is much the lighter. Reactants and products are each at their lowest found, and apart, from runs that aren't among those timed here. Atoms count as bonded within 1.22 times the sum of their covalent radii plus 0.1 Å, and hollows of different stacking aren't told apart.", "search": "The learned potential PET-MAD began 18 scans and 40 guesses with the bonds half made, and refined the lowest, which it also tried at 24 other places. Another learned potential climbed from 32 copies of the lowest tops. DFT tried 5 of the lowest paths, and a lower one may exist. Moves between sites and conformers are taken to be faster than the step. One calculator jumped between all these structures, which is the likely cause of any warning on its trajectory's energy.", "known_errors": ["Against 15 barriers of small molecules on Ru, Rh, Ir and NiAl, derived from measurements (three are those of functionals that match molecular beams, one of them RPBE), the mean absolute error was 0.41 eV (46% of the mean size) in rev-vdW-DF2, 0.50 (55%) in r²SCAN+rVV10, 0.35 (39%) in optB88-vdW and 0.16 (18%) in RPBE. On average rev-vdW-DF2 put the 7 from the gas 0.56 eV (77%) too low, the 5 splittings on the surface 0.29 eV (31%) too low and the 3 recombinations 0.28 eV (22%) too high. In rev-vdW-DF2, 29 differences between them of over 0.2 eV (0.87 on average) were 58% off, and 86% had the right sign. So rev-vdW-DF2 missed our pass mark (0.2 eV and 25%, with differences under 50% off and 85% right in sign). RPBE met it. Trends between faces are barely tested. No measured case had a halogen, a precursor or a large ligand, or was on Mo or a silicide.", "In all 26 whole reactions that were checked against tabulated enthalpies (of metal halides, carbonyls and RuO₄), all four methods put the way from the gaseous precursor to the film too far uphill, by a mean 1.6 to 1.9 eV a molecule (47% to 57% of the mean size). Their spread doesn't show this error, and how it's shared among the steps is unknown.", "A random 162 steps were searched again on PET-MAD alone, about three times as hard and from another seed. In rev-vdW-DF2 its top was over 0.1 eV lower (about 14% of a typical barrier) in 24, and that much higher in 11. Only 10 of the lower ones were converged saddles that lead to the products, and those were at most 0.5 eV lower.", "As a test of the program alone, VASP made r²SCAN+rVV10 single points on the same structures for 1099 steps of smaller fragments without spin. Its barriers differed from our DFT code's by a mean 0.004 eV (0.6% of their mean size), and by at most 0.03."], "outcome": "The top is a saddle that was converged on DFT's forces, with a negative curvature along its mode. DFT relaxations from its two sides gave the structures before and after it. Those could stop at 0.05 eV/Å, so either may be a shelf and no true minimum.", "top_above_the_reactants_eV": {"rev-vdW-DF2": 0.61, "r²SCAN+rVV10": 0.64, "optB88-vdW": 0.57, "RPBE": 0.48, "range": "0.16 eV, 28% of their mean size (0.07 eV without RPBE)"}, "reaction_energy_eV": {"rev-vdW-DF2": -0.02, "r²SCAN+rVV10": 0.06, "optB88-vdW": -0.05, "RPBE": -0.12, "range": "0.18 eV, of values near zero (0.11 eV without RPBE)", "signs": "differ"}, "rates": {"about": "By transition-state theory, at kT/h over the highest in free energy of the top and the two sides, with no tunnelling, diffusion or count of equivalent paths. Where two fragments meet, a constant is per site, and is to be multiplied by both coverages. The adsorbate's atoms vibrate harmonically on a rigid slab, with imaginary modes and those under 50 cm⁻¹ raised to that, which understates the entropy of what is loosely bound.", "°C": [200, 300, 400], "forward": {"rev-vdW-DF2_zero_point_change_to_the_top_eV": -0.03, "rev-vdW-DF2_prefactor_over_the_top_at_300_°C_per_s": "2.1e+12", "log10_rate_constant_per_s": {"rev-vdW-DF2": [6.1, 7.2, 8.0], "r²SCAN+rVV10": [5.8, 6.9, 7.7], "optB88-vdW": [6.5, 7.6, 8.3], "RPBE": [7.5, 8.4, 9.0], "range": [1.7, 1.5, 1.3], "range_without_RPBE": [0.7, 0.7, 0.6]}}, "backward": {"rev-vdW-DF2_zero_point_change_to_the_top_eV": -0.04, "rev-vdW-DF2_prefactor_over_the_top_at_300_°C_per_s": "2.2e+12", "log10_rate_constant_per_s": {"rev-vdW-DF2": [6.0, 7.1, 7.9], "r²SCAN+rVV10": [6.4, 7.5, 8.2], "optB88-vdW": [6.1, 7.2, 8.0], "RPBE": [6.3, 7.3, 8.1], "range": [0.4, 0.4, 0.3], "range_without_RPBE": [0.4, 0.4, 0.3]}}}, "in_rev-vdW-DF2": {"apart": {"Mo(NH3)Br*": "Mo to 5 Mo; Br to 1 Mo", "MoBr*": "Mo to 5 Mo", "NH3*": "N to 1 Mo"}, "along_the_path": {"before": {"eV_against_the_top_on_the_structures_mesh": -0.15, "parting_Mo1–N3_Å": 2.31, "bonded": "Mo to 5 Mo"}, "top": {"eV_against_the_top_on_the_structures_mesh": 0.0, "parting_Mo1–N3_Å": 2.48, "bonded": "Mo to 5 Mo"}, "after": {"eV_against_the_top_on_the_structures_mesh": -0.42, "parting_Mo1–N3_Å": 3.07, "bonded": "Mo to 5 Mo; N to 1 Mo"}}, "at_the_top": {"bonds_to_the_slab_Å": {"Mo1–Mo(s)": [2.42, 2.57, 2.63, 2.8, 3.37]}, "own_bonds_Å": {"Mo1–Br2": 2.49, "Mo1–N3": 2.48, "N3–H4": 1.03, "N3–H5": 1.03, "N3–H6": 1.03}, "bader_charge_e": -0.05, "bader_charges_e": {"Mo1": 0.47, "Br2": -0.57, "N3": -1.09, "H4": 0.38, "H5": 0.36, "H6": 0.4}, "work_function_eV": {"clean": 4.15, "with_it": 4.38}, "d_band_centre_of_the_bonded_atoms_when_clean_eV": -0.33, "largest_move_of_a_slab_atom_Å": 0.13, "wavenumbers_cm-1": "106i 26 48 86 113 128 151 174 218 252 489 538 1145 1563 1571 3242 3337 3408", "structure_Å": "Mo1 0.00 0.00 1.30; Br2 -0.07 -0.94 3.61; N3 -0.93 1.99 2.46; H4 -0.18 2.68 2.57; H5 -1.80 2.50 2.26; H6 -1.06 1.49 3.35; Mo(s) 0.16 0.21 -2.06; Mo(s) -1.34 -1.27 -0.25; Mo(s) 1.62 1.66 -0.26; Mo(s) -1.32 1.67 -0.23; Mo(s) 1.65 -1.25 -0.22"}}, "doubts": ["Some of these results are doubtful; see the notes after them."], "notes_on_the_results": {"doubts": ["NH3* had the program's warning on its electronic state: density in vacuum."]}, "run_times": ["a search for a fragment's poses with the learned potential PET-MAD (114 atoms): 600 s on 16 vCPUs (AMD EPYC).", "a search for a step's saddles with the learned potential PET-MAD (114 atoms): 2,711 s on 16 vCPUs (AMD EPYC).", "rev-vdW-DF2 search for a saddle and its ends in our DFT code, with the learned potential PET-MAD choosing the steps, 2 runs (114 atoms): 916 to 8,809 s each on 16 vCPUs (AMD EPYC, Intel Xeon).", "rev-vdW-DF2 relaxation of a slab in our DFT code (108 atoms): 56 s on 16 vCPUs (AMD EPYC).", "rev-vdW-DF2 single point on a slab in our DFT code, with a search for lower electronic states, 3 runs (108 to 114 atoms): 31 to 1,487 s each on 16 vCPUs (AMD EPYC, Intel Xeon).", "r²SCAN+rVV10 single point on a slab in our DFT code, with a search for lower electronic states, 2 runs (108 to 114 atoms): 218 to 227 s each on 16 vCPUs (AMD EPYC).", "optB88-vdW single point on a slab in our DFT code, with a search for lower electronic states, 2 runs (108 to 114 atoms): 81 to 95 s each on 16 vCPUs (AMD EPYC, Intel Xeon).", "RPBE single point on a slab in our DFT code, with a search for lower electronic states, 2 runs (108 to 114 atoms): 61 to 122 s each on 16 vCPUs (AMD EPYC, Intel Xeon).", "searches for saddles and their ends with a learned potential, and not DFT (114 atoms): 33 s on one shared H100.", "rev-vdW-DF2 force constants of an adsorbate by finite differences in our DFT code (114 atoms): 1,977 s on 16 vCPUs (Intel Xeon)."]}